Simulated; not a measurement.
{"formula": "Rb2PbP4O12", "space_group": "I-4", "property": "relaxed structure and formation energy", "method": {"name": "r²SCAN", "program": "dft", "known_error": "On oxides and halides in our tests, it missed measured formation enthalpies by 0.07 eV per atom and volumes by 1% on average. Its competing phases and elements may have used any of our builds. Put on one zero, their energies agreed within 0.13 meV per atom in nine of ten, but about one magnetic run in fifty ended in another state."}, "notes": ["A learned potential took the relaxation's first steps, and DFT finished it. No distortion of lower symmetry was looked for, except any that an order of spins or orbitals brings, so the crystal may be unstable against one.", "The values with spin–orbit coupling rest on a further run, with no atom moved. All the others leave it out. In our tests on four compounds of Pb, formation energies lay 0.12 eV per atom below measured enthalpies on average without the coupling, and 0.03 below with it.", "The hull is built from a list of measured and predicted phases of these elements, in the same method. Most of those were relaxed by a learned potential and then loosely by DFT, which in a few left the potential's cell as it was.", "Without spin–orbit coupling, which lowers free atoms of Tl, Pb, Bi and Po, the cohesive energy is too high.", "A label such as O1 counts that element's sites, in the structure's order.", "The formation energy is relative to bcc Rb, fcc Pb, black P (measured enthalpies usually start from red P or else from white P, which lies higher) and O₂ molecules.", "Our list of phases has no other structure of this formula, so none was compared.", "The gap in r²SCAN is typically 20 to 30% too narrow, by our tests.", "With spin–orbit coupling a gap in r²SCAN is usually too narrow, so it needn't be nearer the real one than the gap without."], "values": {"formation_energy_eV_per_atom": -2.334, "energy_above_hull_meV_per_atom": 0, "cohesive_energy_eV_per_atom": 5.07, "band_gap_eV": 5.74, "gap_is_direct": false, "least_direct_gap_eV": 5.96, "density_g_per_cm3": 3.84, "volume_Å3_per_atom": 15.79, "magnetic_order": "none", "formation_energy_with_spin_orbit_eV_per_atom": -2.314, "band_gap_with_spin_orbit_eV": 4.76, "least_direct_gap_with_spin_orbit_eV": 4.78, "dimensions_of_bonding": 3, "is_polar": false, "nearest_neighbours_Å": {"P–O": 1.48, "Pb–O": 2.58, "Rb–O": 2.87}, "neighbours": {"Rb": "10 O at 2.87 to 3.40 Å", "Pb": "8 O (4 at 2.58 and 4 at 2.74 Å) [PbO₈ triangular dodecahedron]", "P": "4 O at 1.48 to 1.62 Å", "O1": "2 P at 1.61 and 1.62 Å (130° apart) and 1 Rb at 3.12 Å", "O2": "1 P at 1.48 Å, 1 Pb at 2.74 Å and 2 Rb at 2.87 and 3.40 Å", "O3": "1 P at 1.49 Å, 1 Pb at 2.58 Å (P–O–Pb 138°) and 2 Rb at 2.95 and 3.05 Å"}, "shortest_distances_of_other_pairs_Å": {"Rb–Rb": 3.6, "Rb–P": 3.68, "Rb–Pb": 3.88}, "lowest_mixture_of_other_formulas": [{"formula": "RbPbP3O9", "space_group": "P2_1/c", "share_of_atoms": 0.737, "formation_energy_eV_per_atom": -2.283, "structure_is_from": "the Materials Project"}, {"formula": "RbPO3", "space_group": "P2_1/c", "share_of_atoms": 0.263, "formation_energy_eV_per_atom": -2.446, "structure_is_from": "the Materials Project"}], "energy_above_that_mixture_meV_per_atom": -8}, "structure": {"cell": {"a": 7.595, "c": 10.4}, "sites": [["Rb", "4e", 0, 0, 0.1732], ["Pb", "2c", 0, 0.5, 0.25], ["P", "8g", 0.1574, 0.2147, 0.5314], ["O", "8g", 0.0502, 0.8079, 0.5637], ["O", "8g", 0.1224, 0.6891, 0.0438], ["O", "8g", 0.1879, 0.7522, 0.3428]], "relaxed_in": "r²SCAN", "before_relaxation": {"source": "a guess, made by putting other elements into another crystal's structure, and relaxing or resizing it with learned potentials", "space_group": "I-4", "cell": {"a": 7.66, "c": 10.406}, "sites": [["Rb", "4e", 0, 0, 0.1758], ["Pb", "2c", 0, 0.5, 0.25], ["P", "8g", 0.1601, 0.2117, 0.5283], ["O", "8g", 0.0451, 0.8086, 0.5642], ["O", "8g", 0.1296, 0.69, 0.0505], ["O", "8g", 0.1885, 0.7471, 0.3468]]}}, "notes_on_the_results": {"notes": ["Through its 8 O, Pb shares corners with 8 P. Through its 4 O, P shares corners with 2 Pb and 2 P (P–O–P 130°). That count leaves out Rb.", "The relaxed crystal is itself among the listed phases, one built by analogy with a form of Rb₂SrP₄O₁₂.", "No moments survive from a start with parallel spins.", "The band gap is indirect, from the zone-boundary point k = (0, 0, 1) to the zone-boundary point k = (0.5, 0.5, 0). The least direct gap lies at the zone-boundary point k = (0, 0, 1). Here k is in the reciprocal axes of the conventional cell."]}, "run_times": {"relaxation_and_ground_state": ["The learned potential PET-MAD, first guess at the structure, which DFT may not use (19 atoms): 13 s on 4 vCPUs (AMD EPYC).", "r²SCAN single point, 3 runs (19 atoms): from 5 s (3×3×3 k-mesh) to 18 s (5×5×5 k-mesh) on 4 vCPUs (AMD EPYC), summing to 37 s.", "r²SCAN relaxation (19 atoms, 3×3×3 k-mesh, 7 steps): 20 s on 4 vCPUs (AMD EPYC).", "r²SCAN single point with band energies (19 atoms, 3×3×3 k-mesh, bands at 46 k-points): 8 s on 16 vCPUs (AMD EPYC).", "r²SCAN single point with band energies, 2 runs (19 atoms, 3×3×3 k-mesh): 8 s (bands at 15 k-points) and 15 s (bands at 18 k-points) on 4 vCPUs (AMD EPYC).", "r²SCAN+SOC single point with band energies, 2 runs (19 atoms, 3×3×3 k-mesh): 10 s (bands at 9 k-points) and 11 s (with a search for the band edges over many further k-points) on 16 vCPUs (AMD EPYC).", "Together these used 14 vCPU-minutes."]}}